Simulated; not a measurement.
{"formula": "Ca2Pd5Au12", "space_group": "R-3m", "property": "orbital make-up of the electronic states", "method": {"name": "r²SCAN, with Löwdin's projections of the states", "program": "our DFT code", "known_error": "In our tests on 61 crystals, our DFT code and VASP agreed within 0.05 eV on a centre and 1 point on a share nine times in ten, but another choice of orbitals often changes a share by 10 to 60% of itself, and typically moves a centre by 0.1 eV, or by 0.3 for an early metal's d and 0.7 for a metal's p."}, "notes": ["Our DFT code projects the states on free atoms' orbitals, made orthogonal by Löwdin's method, and our own script averages over energy, so counts and shares are approximate.", "A shell's centre is the mean energy of the middle 80% of its filled states, over all its element's atoms, and its marks are the means around their 10% and 90% points. Its count includes its share of the bonds, so a formally empty shell has one too.", "Energies are from the Fermi level, and states are counted down to −12 eV. A shell may have gaps between its marks, so its centre is a mean and needn't be a level. Weight in a distant band can pull a mark far out, and the centre too.", "Densities of states are of both spins, and are converged to about 5%, except beside narrow peaks and in dips. Those at the Fermi level are averaged over about 0.1 eV, so beside a steep edge they take in its tail.", "The empty d shell of Ca is projected on for the shares, and not for the counts.", "The d shell of Ca is wide enough to take in part of the neighbours' states, so its weight at the Fermi level can be too high.", "These states are calculated without spin–orbit coupling, which would split Au 5d."], "caution": "Some of these results are doubtful; see the notes after them.", "structure": {"cell": {"a": 9.44, "c": 13.825}, "sites": [["Ca", "6c", 0, 0, 0.3242], ["Pd", "6c", 0, 0, 0.1006], ["Pd", "9d", 0.5, 0, 0.5], ["Au", "18f", 0.303, 0, 0], ["Au", "18h", 0.1662, 0.8338, 0.1811]], "relaxed_in": "r²SCAN", "starting_structure": "a calculated one from the Alexandria database"}, "values": {"filled_shells": {"Pd 4d": {"electrons_per_atom": 9.5, "centre_eV": -2.27, "lower_mark_eV": -5.0, "upper_mark_eV": -0.9}, "Au 5d": {"electrons_per_atom": 9.8, "centre_eV": -4.29, "lower_mark_eV": -6.0, "upper_mark_eV": -2.1}}, "states_at_the_fermi_level_per_eV_per_atom": 0.31, "mean_states_per_eV_per_atom_in_ranges_from_the_fermi_level": {"−1.5 to 0 eV": 0.86, "−0.3 to 0 eV": 0.34, "0 to 0.3 eV": 0.31, "0 to 1.5 eV": 0.31}, "shares_at_the_fermi_level_percent": {"Pd 4d": 32, "Au 5d": 16, "Ca 3d": 5, "the rest": 47}, "states_at_the_fermi_level_per_eV_per_atom_of_its_element": {"Ca 3d": 0.14, "Pd 4d": 0.38, "Au 5d": 0.077}}, "ground_state": {"method": "r²SCAN", "program": "our DFT code", "energy_above_hull_meV_per_atom": 29, "magnetic_order": "none"}, "notes_on_the_results": {"notes": ["Within 1.5 eV of the Fermi level the density of states, per eV and atom and averaged over about 0.1 eV, is highest (1.48) at −1.30 eV. Within 1.5 eV of the Fermi level it is lowest (0.25) at +0.85 eV.", "The rest of the states lies in shells that aren't named, such as most elements' outer s, or in no orbital, as between the atoms. At the Fermi level it is so large that the named shells are a poor description. Most metals' empty p shells aren't projected on, so their neighbours' counts and shares take in part of that weight."]}, "run_times": {"this_property": ["Our DFT code, r²SCAN single point with density of states, 2 runs (19 atoms, 5×5×5 k-mesh, 10×10×10 k-mesh for the density of states): 77 to 79 s each on 16 vCPUs (Intel Xeon).", "Of these, the runs added for the analysis of the shells (methods run: r²SCAN) used 21 vCPU-minutes.", "Of these, the runs added for the analysis of the Fermi level (methods run: r²SCAN) used 21 vCPU-minutes.", "A calculation may also rest on runs that weren't added for it."]}}